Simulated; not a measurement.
{"material": "amorphous Al₇₀Si₃₀ oxynitride with 25% N", "nominal_atomic_percent": {"Al": 28.38, "N": 14.86, "O": 44.59, "Si": 12.16}, "how_its_cells_were_made": "The learned potential PET-MAD-S 1.6 cooled 6 melts of about 101 atoms (starting temperature 3800 to 4100 K) at 83 to 90 K/ps, with its pressure corrected to DFT's, to 45% of their starting temperature, and then to 300 K in a few ps. VASP, in r²SCAN+rVV10 without spin, then relaxed each glass's atoms and volume at 0 K. Springs kept the hot anions from pairing. So fast a quench leaves more disorder than a real glass has, and the composition may really crystallise or unmix.", "cell": "Number 1 of 6. One cell's values scatter about the glass's.", "atoms_in_the_cell": {"Al": 29, "N": 15, "O": 45, "Si": 12}, "structure": {"method": "A learned potential's quench, last relaxed in r²SCAN+rVV10 by our DFT code.", "cubic_cell_side_angstrom": 10.413, "positions_angstrom": {"Al": [[8.21, 1.27, 7.98], [4.12, 4.71, 0.49], [1.94, 4.61, 6.17], [2.57, 2.7, 4.4], [7.08, 7.89, 2.33], [2.22, 3.16, 9.04], [9.53, 8.74, 5.08], [8.8, 5.97, 9.22], [3.74, 6.83, 3.34], [0.48, 0.78, 0.13], [5.26, 1.54, 2.56], [5.43, 9.9, 0.03], [8.65, 5.72, 3.61], [8.1, 9.28, 9.61], [0.71, 1.98, 7.17], [0.25, 9.5, 7.81], [5.9, 9.25, 7.54], [6.13, 0.95, 5.66], [10.14, 6.49, 6.18], [4.23, 5.42, 7.96], [2.86, 10.31, 8.36], [2.99, 0.46, 2.48], [7.15, 5.74, 7.03], [7.96, 1.48, 0.84], [5.06, 4.58, 5.13], [5.99, 4.99, 2.24], [4.69, 7.2, 0.46], [2.31, 2.82, 1.73], [10.0, 2.82, 2.8]], "N": [[4.71, 10.41, 8.7], [2.75, 3.67, 0.24], [7.41, 2.09, 5.03], [1.36, 9.85, 9.41], [2.82, 1.71, 8.12], [1.27, 3.57, 3.08], [2.81, 0.28, 4.52], [6.99, 1.96, 2.22], [3.57, 2.2, 2.89], [0.44, 2.41, 9.01], [5.83, 3.88, 3.64], [4.47, 5.99, 1.83], [7.97, 2.57, 9.44], [2.28, 9.08, 6.95], [9.71, 2.21, 1.0]], "O": [[4.9, 1.92, 6.44], [6.64, 8.56, 8.98], [2.73, 4.47, 7.85], [3.34, 4.22, 5.11], [1.74, 7.29, 8.93], [4.54, 0.28, 1.42], [1.49, 2.88, 5.91], [7.26, 5.69, 5.15], [9.95, 1.59, 4.03], [6.55, 7.5, 6.65], [9.98, 8.23, 6.81], [4.89, 6.39, 4.68], [5.54, 4.87, 6.86], [7.13, 0.12, 0.07], [7.32, 6.12, 2.41], [4.53, 5.89, 9.63], [5.95, 8.31, 1.03], [9.6, 9.9, 0.53], [8.78, 8.28, 2.25], [0.69, 0.34, 6.51], [9.65, 4.75, 10.05], [5.04, 9.53, 5.97], [1.71, 1.02, 1.41], [6.67, 8.21, 3.99], [8.6, 3.86, 3.36], [7.14, 5.14, 8.89], [8.95, 5.89, 7.43], [0.73, 9.03, 4.51], [0.38, 5.05, 5.1], [9.13, 10.23, 8.49], [9.2, 7.06, 4.75], [0.92, 7.97, 0.99], [8.57, 10.14, 5.23], [8.98, 7.62, 10.06], [3.92, 8.59, 3.52], [5.33, 2.91, 8.84], [3.44, 8.4, 0.18], [3.92, 7.01, 7.36], [9.3, 1.94, 6.73], [6.9, 0.39, 7.21], [10.12, 5.76, 2.63], [5.95, 4.11, 0.59], [1.5, 6.38, 6.6], [2.16, 6.25, 3.55], [5.42, 0.44, 4.01]], "Si": [[1.68, 9.85, 5.49], [8.88, 1.31, 5.18], [2.4, 7.46, 7.42], [9.76, 8.34, 1.01], [7.22, 2.94, 3.61], [6.34, 7.1, 5.07], [0.94, 5.22, 3.49], [6.61, 3.67, 9.53], [1.88, 8.38, 10.14], [4.53, 1.67, 7.99], [9.62, 3.14, 9.95], [4.29, 9.78, 4.56]]}}, "density": {"method": "The volume that VASP's r²SCAN+rVV10 gave after the learned potential's quench.", "known_error": "It was 4% from the measured density (root mean square) in 45 oxide glasses and dense films.", "g_per_cm3": 3.01}, "thermal_conductivity": {"method": "Calculated by the harmonic theory of Allen and Feldman, in r²SCAN+rVV10 without spin, by our plane-wave PAW DFT code. That relaxed the cell's atoms again at its volume, to 0.003 eV/Å, and found its force constants by perturbation theory, at 500 eV and Γ. They were interpolated to 4×4×4 wavevectors, with the long-ranged forces of the Born charges. A mode's diffusivity sums its couplings to the others by the heat flux, and we gave that sum's delta function a Gaussian's standard deviation of 1.6 meV, which is four spacings of the lower half of the modes. The modes have Bose–Einstein statistics, and the structure is frozen at every temperature. Anharmonicity, the long free paths of sound waves, any electrons' heat and a film's interfaces are left out.", "known_error": "It usually reads low, and it failed its check on films. For about 55 bulk oxide glasses at room temperature, it gave a median 0.8 of the measured value, and 0.65 to 1.1 for eight in ten. About a quarter of those were measured as diffusivities, which we multiplied by our own heat capacities. For 19 oxide and nitride films the median was 0.8 too, but that range was 0.5 to 1.6, and it predicted the changes between one laboratory's films no better than assuming none. In–Zn and In–Ga–Zn oxides read 0.45 to 0.75, and no oxide of Hf or Zr could be checked. Other temperatures are nearly unchecked, and the cold values can be much lower still, as Si₃N₄'s was at 100 K.", "cautions": ["Some of these results are doubtful; see the notes after them."], "at_300_k_w_per_m_k": 1.35, "along_x_y_and_z_at_300_k_w_per_m_k": [1.45, 1.3, 1.31], "by_temperature_w_per_m_k": {"100 K": 0.542, "150 K": 0.84, "200 K": 1.07, "250 K": 1.23, "300 K": 1.35, "400 K": 1.52, "500 K": 1.61, "600 K": 1.67}, "notes_on_the_results": {"cautions": ["In this cell, some interpolated modes away from Γ are imaginary, and are left out.", "In this cell, halving or doubling the Gaussian changes the value at 100 K by 14%."]}}, "dielectric_response": {"method": "Perturbation theory in r²SCAN+rVV10 by our DFT code, on a shifted 2×2×2 mesh, with the ions' part from the harmonic modes at Γ. One soft mode can dominate that part in a cell.", "known_error": "These weren't themselves checked against measurements. In 356 oxide cells both constants were a median 2% above those of a method in VASP, whose static constant erred by about 25% against measured oxides. That one was 1.6 to 1.8 times too high for five of nine films with much La or Zr, and only 0.4 to 0.6 of the four highest measured constants, those of Nb₂O₅, SrTa₂O₆, LaLuO₃ and a bismuth borate.", "electronic_dielectric_constant": 3.07, "static_dielectric_constant": 9.4, "mean_born_charges_e": {"Al": 2.76, "N": -2.2, "O": -1.87, "Si": 3.09}}, "run_times": ["r²SCAN+rVV10 relaxation, perturbation theory with a field and Allen–Feldman sums in our DFT code (101 atoms): 332 s on 16 vCPUs (AMD EPYC)."]}